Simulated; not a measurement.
{"formula": "CaSiO3", "space_group": "P-1", "property": "point defect", "of": {"defect": "La on Ca's site", "site": ["Ca", "2i", 0.4098, 0.768, 0.3525]}, "method": {"name": "r²SCAN supercell at one k-point, searched from several starting structures in PBEsol, corrected for its size, and set against HSE06's band edges, with the energies of the states that are stable or nearly so from a larger supercell of 180 atoms", "program": "VASP 6.6.1, with our DFT code for the band edges and the permittivity, and pydefect 0.10.1 for the correction", "known_error": "Twenty donors' levels were 0.15 eV from measured ones on average, but the seven deeper than 0.1 eV were 0.4 off and the worst 1.4; formation energies were 0.5 eV off for Schottky and Frenkel pairs, nearly all in halides, and a like calculation of neutral oxygen vacancies was 0.8 eV off; those tests had no larger supercell."}, "notes": ["Only the nearest neighbours are listed, so longer bonds may be left out. An element's sites are numbered in the order in which the structure lists them. HSE06 often makes so wide a gap too narrow, by a few tenths of an eV or, in the widest, by over 2 eV, so levels may lie further from one edge or both than is given, and one just inside the true gap may be missed. The edges' error also passes into the formation energies of charged states, and of those with a shallow or localised carrier.", "The remaining notes are on the crystal's structure and ground state.", "A real form can lie above another if it is made at high pressure or temperature. DFT can also misrank two forms, as r²SCAN puts rutile above anatase, and hcp Co above bcc.", "The gap in r²SCAN is typically 20 to 30% too narrow, by our tests."], "caution": "Some of these results are doubtful; see the notes after them.", "structure": {"cell": {"a": 6.654, "b": 6.696, "c": 9.274, "alpha": 69.76, "beta": 83.46, "gamma": 75.98}, "sites": [["Ca", "2i", 0.074, 0.4217, 0.3353], ["Ca", "2i", 0.2378, 0.2553, 0.0006], ["Ca", "2i", 0.4098, 0.768, 0.3525], ["Si", "2i", 0.0432, 0.0218, 0.6986], ["Si", "2i", 0.2704, 0.7737, 0.9844], ["Si", "2i", 0.3929, 0.6609, 0.7063], ["O", "2i", 0.0428, 0.7306, 0.4037], ["O", "2i", 0.1282, 0.6002, 0.0602], ["O", "2i", 0.1367, 0.0044, 0.8627], ["O", "2i", 0.1394, 0.1107, 0.2641], ["O", "2i", 0.2454, 0.9011, 0.6133], ["O", "2i", 0.2677, 0.471, 0.7432], ["O", "2i", 0.3858, 0.8434, 0.0947], ["O", "2i", 0.4124, 0.3836, 0.4058], ["O", "2i", 0.4537, 0.6899, 0.8648]], "relaxed_in": "r²SCAN", "starting_structure": "a measured one from the Crystallography Open Database"}, "values": {"host_band_gap_eV": 6.59, "stable_charges": [1, 0], "further_charges_may_be_stable": true, "transition_levels": [{"charges": "+1/0", "above_valence_band_eV": null, "below_conduction_band_eV": null}], "formation_energy_with_fermi_level_at_valence_band_top_eV": {"+1": -3.98, "0": null, "-1": 7.87}, "formation_energy_with_fermi_level_in_mid_gap_eV": -0.69, "growth_for_these_energies": {"favours_the_defect": "most", "chemical_potentials_from_elements_at_0_K_eV": {"La": -3.31, "Ca": -2.7}, "in_equilibrium_with": ["elemental Si", "solid La₂Si₂O₇ from the Materials Project", "solid CaLa₄Si₃O₁₃ from the Materials Project"]}, "unpaired_electrons": {"+1": 0, "0": 1}}, "ground_state": {"method": "r²SCAN", "program": "our DFT code", "energy_above_hull_meV_per_atom": 14, "magnetic_order": "none"}, "notes_on_the_results": {"notes": ["Charges from +1 to −1 were calculated, in a supercell of 90 atoms whose images lie 10.5 Å apart. There, at one mean-value k-point, away from Γ, VASP relaxed 55 defect structures with PBEsol, and then, with r²SCAN, the best at each charge that the defect held. A relaxation stops, often at its first step in the second functional, once it is predicted to gain under 4 meV more in the first or 8 meV in the second, and that gain is counted. One that runs out of steps may have up to 50 meV left. The size correction (after Kumagai and Oba) uses a static permittivity of 7.9 to 9.8 by axis. Each of three sites of Ca had its own search through the charges. The numbers here are for the site Ca3, on which the defect costs least in r²SCAN, to within 0.05 eV, at a charge of 0.", "Aligned by the mean electrostatic potential, HSE06's valence-band top lies 0.81 eV below r²SCAN's, and its conduction-band bottom 0.24 eV above r²SCAN's, whose gap is 5.55 eV with the supercell's settings. Unless it is said below, a deep level stays put while those edges move, so its depth changes by that edge's shift.", "With r²SCAN, VASP also relaxed the states that are stable or nearly so in a larger supercell, of 180 atoms whose images lie 13.3 Å apart, and corrected them likewise. That changed their energies by −0.01 eV at +1 and 0.00 eV at 0 with the electron trapped. The results include those changes, while the structures, the relaxation that follows a capture and any other state's energy are the first cell's. Counting from the valence-band top, the first cell alone gave (+1/0) at 4.55 eV. Not all of that is settled.", "It isn't known whether the defect can turn negative.", "At a charge of +1, it has 7 O at 2.34 to 2.79 Å, where Ca had 7 O at 2.28 to 2.87 Å. At a charge of 0 the defect has the localised electron. 100% of its orbital is on one La. The La's 8 bonds to O, of 2.34 to 3.31 Å, change by between −0.23 and +0.38 Å. The La moves 0.31 Å relative to those neighbours.", "At a charge of −1 it or the atoms near it can rearrange, but the best such structure that was found misses being stable by 0.69 eV where it comes nearest: it has 7 O at 2.35 to 2.77 Å, where Ca had 6 O at 2.28 to 2.61 Å, and lies 0.4 Å off the site, and one O atom has moved 1.1 Å off its site.", "The following capture's numbers are only for information, and aren't settled, since the energy of one of its two charges isn't. At a charge of 0 the defect can capture a hole from the valence-band top, which frees 4.56 eV. The atoms then move, by 4.1 amu^½ Å in mass-weighted distance, and give 1.23 eV to phonons, so the emission peaks at 3.33 eV. Of that relaxation, 0.43 eV is the correction for the cell's size, mostly for the ions' polarisation beyond it. The motion and its forces are only those within the cell. By the forces that set off that motion, the phonons' mean energy is 61 meV, and so the Huang–Rhys factor is 20. That makes the band 0.65 eV wide at half its height in the cold, and 0.71 eV at 300 K. The two states' parabolas cross 2.3 eV up, which is the classical barrier to capture without light. Any error in HSE06's gap passes into these energies.", "Where La has a partly filled d or f shell, its levels are less sure, since r²SCAN misplaces such a shell. At a charge of −1 the extra electrons spread widely from each of the search's usual starting structures that settled in PBEsol, whose conduction band lies too low. So four distorted starting structures were relaxed again at a k-point where that band lies 0.77 eV higher. The lowest structure that kept those electrons localised was relaxed in r²SCAN at the usual k-point, and kept them there too.", "The levels on the other sites are only for information, and are from r²SCAN's energies in the first supercell, counted from HSE06's valence-band top. On Ca2 it costs 0.18 eV less in mid-gap, and has (+1/0) at 5.33 eV; (0/−1) unsettled at 6.53 eV. On Ca1 it costs 0.18 eV more in mid-gap, and has (+1/0) at 5.34 eV.", "At a charge of 0 the electron settles on La, whose empty 4f levels r²SCAN puts too low, so that charge's energy and levels aren't settled.", "These numbers aren't settled, and are only for information. With the Fermi level at the valence-band top, the formation energy came out at 0.58 eV at a charge of 0. A localised carrier's energy is from an orbital of the distorted cell without it, and moves with its band edge from r²SCAN to HSE06. Counted from the valence-band top, the runs put the level (+1/0) at 4.56 eV.", "O₂ is taken as no richer than at 1000 K and 1 bar, and all else is at 0 K. With the Fermi level less than 3.98 eV above the valence-band top its energy is below zero, so it would form until it had pushed the Fermi level back.", "The remaining notes are on the crystal's structure and ground state.", "The crystal lies 14 meV per atom above another structure of this formula, a measured one (COD 9005777) in space group P-1 too but with its atoms arranged differently."]}, "run_times": {"this_property": ["Our DFT code, r²SCAN single point (30 atoms, 32 k-points): 10 s on 16 vCPUs (AMD EPYC).", "Our DFT code, HSE06 single point with band energies (30 atoms, 18 k-points, bands at 6 k-points): 2.8 min on 16 vCPUs (AMD EPYC).", "Our DFT code, r²SCAN single point with band energies (30 atoms, 60 k-points, bands at 4 k-points): 13 s on 16 vCPUs (AMD EPYC).", "Our DFT code, r²SCAN DFPT Γ-point phonons, permittivity and Born charges with their ground state (30 atoms, 32 k-points, further k-points of its own for the field's response): 1.9 min on 16 vCPUs (AMD EPYC).", "pydefect, finite-size charge corrections, 73 runs: 2 to 4 s each on 4 vCPUs, summing to 3.2 min.", "Its runs, timed or not, include those on the perfect crystal, and any on an element, but not those behind its hull of competing phases."]}}